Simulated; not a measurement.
{"formula": "HfAl3", "space_group": "I4/mmm", "property": "surface energy and work function", "of": {"face": "(1 1 2)", "termination": "HfAl3, with HfAl3 at 2.35 Å beneath it as cut"}, "method": {"name": "r²SCAN on a slab", "program": "dft", "known_error": "In our r²SCAN tests, work functions were 0.2 eV too low on average and up to 0.7 (37 faces of 16 crystals), and five elements' mean surface energies within 21% of measurement; compounds' are untested."}, "notes": ["The surface stress is rough: in our test on one face of a metal, it went from 0.8 to 1.9 N/m with the mesh and the thickness.", "The cut breaks 20.7 Al–Al (2.77 to 2.96 Å) and 20.7 Hf–Al (2.77 to 2.96 Å) bonds per nm², for the two new faces together.", "The slab is bare and stoichiometric. A learned potential (PET-OMat) chose its cut and starting positions, from which r²SCAN relaxed it. A reconstruction may have been missed, and no other thickness was tried.", "The values leave out spin–orbit coupling."], "caution": "The crystal's structure or ground state is in some doubt; see the notes after the results.", "values": {"surface_energy_J_per_m2": 1.64, "work_function_eV": 4.07, "tensile_surface_stress_averaged_over_directions_N_per_m": 1.1, "outer_atoms_move_out_from_slab_middle_A": {"Hf": -0.07, "Al": {"least": -0.03, "greatest": 0.07}}}, "structure": {"cell": {"a": 3.921, "c": 8.858}, "sites": [["Hf", "2a", 0, 0, 0], ["Al", "2b", 0, 0, 0.5], ["Al", "4d", 0, 0.5, 0.25]], "relaxed_in": "r²SCAN", "starting_structure": "a calculated one from the Materials Project", "slab": {"atoms": 28, "thickness_A": 16.4, "surface_cell": {"a": 5.23, "b": 5.54, "gamma": 90.0}}}, "ground_state": {"method": "r²SCAN", "program": "dft", "energy_above_hull_meV_per_atom": 14, "magnetic_order": "none"}, "notes_on_the_results": {"notes": ["The remaining notes are on the crystal's structure and ground state.", "The crystal lies 14 meV per atom above another structure of this formula, one from the Materials Project in space group I4/mmm too but with its atoms arranged differently."]}, "run_times": {"this_property": ["The learned potential PET-OMat, first guess at the structure, which DFT may not use (4 atoms): 9 s on 4 vCPUs (Intel Xeon).", "The learned potential PET-OMat, screening and relaxations of candidate slabs, 3 runs (at most 112 atoms): from 25 s (1 face) to 1.8 min (13 faces) on 16 vCPUs, summing to 2.7 min.", "r²SCAN relaxation in a fixed cell, 4 runs (cell with vacuum): from 12 s (16 atoms, 100 k-points, 4 steps) to 44 s (32 atoms, 35 k-points, 4 steps) on 16 vCPUs (AMD EPYC), summing to 1.8 min.", "r²SCAN single point, 4 runs: from 17 s (8 atoms, 1,672 k-points) to 51 s (32 atoms, 88 k-points, cell with vacuum) on 16 vCPUs (AMD EPYC), summing to 2.0 min.", "r²SCAN single point, 4 runs: from 20 s (4 atoms, 2,940 k-points) to 39 s (4 atoms, 3,080 k-points) on 4 vCPUs (AMD EPYC), summing to 1.9 min.", "Together these used 1.9 vCPU-hours.", "These runs were for 4 cuts of its faces together."]}}